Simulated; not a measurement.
{"formula": "Y3IrO6", "space_group": "R-3", "property": "point defect", "of": {"defect": "Mg on Y's site"}, "method": {"name": "HSE06 supercell at one k-point, with the atoms held where r²SCAN left them after a search in PBEsol, and corrected for its size", "program": "VASP 6.6.1, with our DFT code for the band gap and the permittivities, and pydefect 0.10.1 for the correction", "known_error": "Only two deep acceptors' levels were checked, which were 0.06 and 0.13 eV deeper than measured; it binds localised holes less deeply than our study in r²SCAN, by up to 2 eV in the widest gaps."}, "notes": ["Charges from +1 to −1 were calculated, in a supercell of 60 atoms whose images lie 9.7 Å apart. There, at one mean-value k-point, away from Γ, VASP relaxed nine defect structures with PBEsol, and then, with r²SCAN, the best at each charge that the defect held. A relaxation stops, often at its first step in the second functional, once it is predicted to gain under 4 meV more in the first or 8 meV in the second, and that gain is counted. One that runs out of steps may have up to 50 meV left. The size correction (after Kumagai and Oba) uses a static permittivity of 13.2 to 13.6 by axis.", "Only the nearest neighbours are listed, so longer bonds may be left out.", "In such a compound of Ir, HSE06's gap may be too wide as well as too narrow, and the levels' depths err with it.", "The remaining notes are on the crystal's structure and ground state.", "In our tests on compounds of Rh, Ir, Pd, Pt or Au with oxygen or a halogen, the gap in r²SCAN was typically 30 to 50% narrower than HSE06's, which may itself be too wide.", "With spin–orbit coupling a gap in r²SCAN is usually too narrow, so it needn't be nearer the real one than the gap without."], "values": {"host_band_gap_eV": 3.85, "stable_charges": [0, -1], "further_charges_may_be_stable": true, "transition_levels": [{"charges": "0/-1", "above_valence_band_eV": 0.71, "below_conduction_band_eV": 3.14}]}, "structure": {"cell": {"a": 9.669, "c": 9.996}, "sites": [["Y", "18f", 0.0464, 0.267, 0.1865], ["Ir", "3a", 0, 0, 0], ["Ir", "3b", 0, 0, 0.5], ["O", "18f", 0.0305, 0.197, 0.8939], ["O", "18f", 0.0366, 0.2094, 0.4017]], "relaxed_in": "r²SCAN", "starting_structure": "a calculated one from the Alexandria database"}, "ground_state": {"method": "r²SCAN", "program": "our DFT code", "energy_above_hull_meV_per_atom": 78, "magnetic_order": "none"}, "notes_on_the_results": {"notes": ["VASP then ran HSE06 on two of the defect's structures and on the perfect cell, with the atoms held. Those are the states that were stable in r²SCAN or might become so, and the hybrid hasn't tested any other charge. The valence-band top is the perfect cell's highest level, moved by r²SCAN's step from its k-point to the true top, and the gap of 3.9 eV is HSE06's by our DFT code. These values leave out spin–orbit coupling, which narrows the ground state's gap by 0.21 eV.", "As the Fermi level rises through the gap, the defect's charge goes from 0 to −1. (0/−1) lies 0.71 eV above the valence-band top and 3.14 eV below the conduction-band bottom. No positive state was found to be stable in the gap (but no starting structure put a second hole into the first one's distortion).", "Counting from the valence-band top, the study from r²SCAN's energies, in the same gap, has (0/−1) at 0.96 eV. That study's energy at a charge of 0 isn't plain r²SCAN's, whose self-interaction tends to spread a carrier. The trapped hole's energy is taken from its orbital, as calculated in the same structure without that carrier.", "At a charge of −1, it has 6 O at 2.07 to 2.31 Å, where Y had 6 O at 2.21 to 2.33 Å. At a charge of 0, with one unpaired electron and 77% of the atoms' spin on one Ir, it has 6 O at 2.05 to 2.29 Å, where Y had 6 O at 2.21 to 2.33 Å.", "With self-interaction taken out, the study in r²SCAN traps a hole 0.96 eV from the valence-band top, at a charge of 0. Methods can differ by half an eV or more on such a carrier, even on one structure."]}, "run_times": {"this_property": ["Our DFT code, r²SCAN single point (20 atoms, 54 k-points): 11 s on 4 vCPUs (Intel Xeon 6975P-C).", "Our DFT code, HSE06 single point with band energies (20 atoms, 54 k-points, bands at 1 k-point): 72 s on 16 vCPUs (AMD EPYC).", "Our DFT code, r²SCAN single point with band energies (20 atoms, 81 k-points, bands at 4 k-points): 7 s on 4 vCPUs (AMD EPYC).", "Our DFT code, r²SCAN DFPT Γ-point phonons, permittivity and Born charges with their ground state (20 atoms, 54 k-points, further k-points of its own for the field's response): 2.7 min on 4 vCPUs (Intel Xeon 6975P-C).", "pydefect, finite-size charge corrections, 20 runs: 2 to 4 s each on 4 vCPUs, summing to 47 s.", "Its runs, timed or not, include those on the perfect crystal, and the semilocal search for the defect's structures."]}}